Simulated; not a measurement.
{"formula": "FeNi5P", "space_group": "P4/mmm", "property": "relaxed structure and formation energy", "method": {"name": "r²SCAN", "program": "dft", "known_error": "On magnetic metals in our tests, it missed measured formation enthalpies by 0.08 eV per atom and volumes by 2% on average. Its competing phases and elements may have used any of our builds. Put on one zero, their energies agreed within 0.13 meV per atom in nine of ten, but about one magnetic run in fifty ended in another state."}, "notes": ["A learned potential took the relaxation's first steps, and DFT finished it. No distortion of lower symmetry was looked for, except any that an order of spins or orbitals brings, so the crystal may be unstable against one.", "The hull is built from a list of measured and predicted phases of these elements, in the same method. Most of those were relaxed by a learned potential and then loosely by DFT, which in a few left the potential's cell as it was.", "In our tests the cohesive energies of 22 transition metals missed by 0.4 eV per atom on average, and a compound carries its elements' errors in proportion.", "The states at the Fermi level are averaged over about 0.1 eV.", "A label such as Ni1 counts that element's sites, in the structure's order.", "The formation energy is relative to ferromagnetic bcc Fe, ferromagnetic fcc Ni and black P (measured enthalpies usually start from red P or else from white P, which lies higher).", "Our list of phases has no other structure of this formula, so none was compared.", "r²SCAN puts the magnetic metals Cr, Fe and Co too low in energy beside many of their compounds, so one that has been made can seem unstable, most of all where that element is among its competing phases. In our tests, the formation energies of CoSb, Co₂P, Zr₂Co, HfCo₂, FeGe, FeSi and Cr₃Si lay about 0.1 to 0.2 eV per atom above measured ones, but those of Pt's alloys with Cr or Fe (CrPt₃, FePt, FePt₃ and Fe₃Pt) lay about as far below.", "r²SCAN can give a metal moments that are too large, or that the real one lacks, and can choose the wrong order."], "structure": {"cell": {"a": 3.566, "c": 6.169}, "sites": [["Fe", "1a", 0, 0, 0], ["Ni", "1c", 0.5, 0.5, 0], ["Ni", "4i", 0, 0.5, 0.2849], ["P", "1d", 0.5, 0.5, 0.5]], "relaxed_in": "r²SCAN", "before_relaxation": {"source": "a calculated one from the Alexandria database", "space_group": "P4/mmm", "cell": {"a": 3.601, "c": 6.214}, "sites": [["Fe", "1a", 0, 0, 0], ["Ni", "1c", 0.5, 0.5, 0], ["Ni", "4i", 0, 0.5, 0.2855], ["P", "1d", 0.5, 0.5, 0.5]]}}, "values": {"formation_energy_eV_per_atom": -0.292, "energy_above_hull_meV_per_atom": 10, "cohesive_energy_eV_per_atom": 4.77, "band_gap_eV": 0.0, "states_at_fermi_level_per_eV_per_atom": 0.24, "unenhanced_sommerfeld_coefficient_mJ_per_K2_per_mol_of_atoms": 0.57, "density_g_per_cm3": 8.05, "volume_Å3_per_atom": 11.21, "magnetic_order": "antiferromagnetic", "kind_of_order_is_decided_in_this_method": true, "net_moment_μB_per_formula_unit": 0.0, "dimensions_of_bonding": 3, "is_polar": false, "nearest_neighbours_Å": {"Ni–P": 2.22, "Fe–Ni": 2.5, "Ni–Ni": 2.5}, "neighbours": {"Fe": "12 Ni (8 at 2.50 and 4 at 2.52 Å) [cuboctahedron]", "Ni1": "8 Ni at 2.50 Å and 4 Fe at 2.52 Å [cuboctahedron]", "Ni2": "2 P at 2.22 Å (107° apart), 2 Fe at 2.50 Å and 7 Ni (2 at 2.50, 4 at 2.52 and 1 at 2.65 Å)", "P": "8 Ni at 2.22 Å [PNi₈ cube]"}, "shortest_distances_of_other_pairs_Å": {"Fe–Fe": 3.57}, "lowest_mixture_of_other_formulas": [{"formula": "Ni3P", "space_group": "I-4", "share_of_atoms": 0.571, "formation_energy_eV_per_atom": -0.438, "structure_is_from": "the Materials Project"}, {"formula": "FeNi3", "space_group": "Pm-3m", "share_of_atoms": 0.286, "formation_energy_eV_per_atom": -0.13, "structure_is_from": "the Materials Project"}, {"formula": "FeNi", "space_group": "P4/mmm", "share_of_atoms": 0.143, "formation_energy_eV_per_atom": -0.105, "structure_is_from": "the Materials Project"}], "energy_above_that_mixture_meV_per_atom": 10}, "notes_on_the_results": {"notes": ["The relaxed crystal is itself among the listed phases, one from Alexandria.", "Its electrons could fill whole bands, but these overlap the next by at least 0.83 eV."]}, "run_times": {"relaxation_and_ground_state": ["The learned potential PET-OMat, first guess at the structure, which DFT may not use (7 atoms): 12 s on 4 vCPUs (AMD EPYC).", "r²SCAN single point, 2 runs (7 atoms, spin-polarised): 6 s (128 k-points) and 16 s (1,152 k-points) on 4 vCPUs (AMD EPYC).", "r²SCAN relaxation (7 atoms, 486 k-points, spin-polarised, 6 steps): 22 s on 4 vCPUs (Intel Xeon 6975P-C).", "r²SCAN relaxation (14 atoms, 588 k-points, spin-polarised, 4 steps): 4 s on one H100 GPU.", "r²SCAN single point, 10 runs (light settings): from 7 s (7 atoms, 384 k-points) to 24 s (14 atoms, 192 k-points, spin-polarised) on 4 vCPUs (AMD EPYC), summing to 2.1 min.", "r²SCAN single point, 2 runs (14 atoms, spin-polarised): 12 s (250 k-points, light settings) and 12 s (588 k-points) on 16 vCPUs (AMD EPYC).", "r²SCAN single point with band energies (14 atoms, 588 k-points, bands at 149 k-points, spin-polarised): 52 s on 4 vCPUs (Intel Xeon 6975P-C).", "Together these used 22 vCPU-minutes and 4 s of an H100."]}}